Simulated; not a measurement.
{"formula": "Cm2O2Se", "space_group": "P-3m1", "property": "band gap", "method": {"name": "HSE06, without phonons or spin–orbit coupling, but for the values that name the coupling", "program": "dft", "known_error": "We have no test on such magnets, and in our tests on four magnetic dioxides of actinides HSE06 missed the measured gap by 0.3 eV on average."}, "notes": ["Whether the gap is direct is judged in the zone of the magnetic cell, which is 4 times as large as the crystal's primitive cell and folds its bands.", "That is with the moments along c, and is only an estimate, since a magnet's band edges may be other states in the two methods.", "The remaining notes are on the crystal's structure and ground state.", "Nearly all the compounds of Cm from which the hull is built are copies of like elements' compounds, so a missing competing phase is likelier than usual.", "r²SCAN can choose the wrong magnetic order, or give one to a crystal that really has none."], "structure": {"cell": {"a": 3.95, "c": 6.961}, "sites": [["Cm", "2d", "1/3", "2/3", 0.2879], ["O", "2d", "1/3", "2/3", 0.6247], ["Se", "1a", 0, 0, 0]], "relaxed_in": "r²SCAN", "starting_structure": "a guess, made by putting other elements into another crystal's structure, with its cell estimated from like compounds, by learned potentials and a fit to DFT's volumes"}, "values": {"band_gap_eV": 2.89, "gap_type": "indirect", "least_direct_gap_eV": 2.99, "band_gap_with_spin_orbit_eV": 2.76}, "ground_state": {"method": "r²SCAN", "program": "dft", "energy_above_hull_meV_per_atom": 0, "band_gap_eV": 2.16, "band_gap_with_spin_orbit_eV": 2.03, "magnetic_order": "antiferromagnetic"}, "notes_on_the_results": {"notes": ["The gap with spin–orbit coupling is HSE06's, less the 0.13 eV that the coupling takes from the gap in r²SCAN on this structure."]}, "run_times": {"this_property": ["HSE06 single point with band energies (20 atoms, 3×3×3 k-mesh, bands at 6 k-points, spin-polarised): 7.9 min on 16 vCPUs (AMD EPYC)."]}}